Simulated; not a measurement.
{"formula": "SnIrS3", "space_group": "P2_1/m", "property": "relaxed structure and formation energy", "method": {"name": "r²SCAN+rVV10", "program": "dft", "known_error": "On layered crystals in our tests, it missed measured formation enthalpies by 0.08 eV per atom and volumes by 1.9% on average. Its competing phases and elements may have used any of our builds. Put on one zero, their energies agreed within 0.13 meV per atom in nine of ten, but about one magnetic run in fifty ended in another state."}, "notes": ["A learned potential took the relaxation's first steps, and DFT finished it. No distortion of lower symmetry was looked for, except any that an order of spins or orbitals brings, so the crystal may be unstable against one.", "The values with spin–orbit coupling rest on a further run, with no atom moved. All the others leave it out.", "The hull is built from a list of measured and predicted phases of these elements, in the same method. Most of those were relaxed by a learned potential and then loosely by DFT, which in a few left the potential's cell as it was.", "In our tests the cohesive energies of 22 transition metals missed by 0.4 eV per atom on average, and a compound carries its elements' errors in proportion.", "The states at the Fermi level are averaged over about 0.1 eV.", "A label such as S1 counts that element's sites, in the structure's order.", "Our list of phases has no other structure of this formula, so none was compared."], "values": {"formation_energy_eV_per_atom": -0.43, "energy_above_hull_meV_per_atom": 120, "cohesive_energy_eV_per_atom": 4.49, "band_gap_eV": 0.0, "states_at_fermi_level_per_eV_per_atom": 0.29, "unenhanced_sommerfeld_coefficient_mJ_per_K2_per_mol_of_atoms": 0.69, "density_g_per_cm3": 6.71, "volume_Å3_per_atom": 20.14, "magnetic_order": "none", "formation_energy_with_spin_orbit_eV_per_atom": -0.43, "band_gap_with_spin_orbit_eV": 0.0, "states_at_fermi_level_with_spin_orbit_per_eV_per_atom": 0.29, "dimensions_of_bonding": 2, "is_polar": false, "nearest_neighbours_Å": {"Ir–S": 2.38, "Sn–S": 2.52}, "neighbours": {"Sn": "6 S (3 at 2.52 to 2.53 and 3 at 2.88 to 3.02 Å)", "Ir": "6 S at 2.38 to 2.41 Å [IrS₆ octahedron, angles 81 to 100°]", "S1": "1 Ir at 2.38 Å and 2 Sn at 2.53 Å", "S2": "2 Ir at 2.39 Å and 1 Sn at 2.52 Å", "S3": "3 Ir (1 at 2.40 and 2 at 2.41 Å) and 3 Sn (1 at 2.88 and 2 at 3.02 Å)"}, "shortest_distances_of_other_pairs_Å": {"Ir–Ir": 3.64, "Sn–Sn": 3.65, "Sn–Ir": 3.69}, "lowest_mixture_of_other_formulas": [{"formula": "SnIr2S5", "space_group": "P2/m", "share_of_atoms": 0.667, "formation_energy_eV_per_atom": -0.555, "structure_is_by_analogy": true}, {"formula": "SnS2", "space_group": "P-3m1", "share_of_atoms": 0.2, "formation_energy_eV_per_atom": -0.521, "structure_is_from": "the Materials Project"}, {"formula": "Sn3Ir2S3", "space_group": "R-3", "share_of_atoms": 0.133, "formation_energy_eV_per_atom": -0.567, "structure_is_from": "Alexandria"}], "energy_above_that_mixture_meV_per_atom": 120}, "structure": {"cell": {"a": 6.396, "b": 3.649, "c": 8.635, "beta": 91.84}, "sites": [["Sn", "2e", 0.0813, 0.25, 0.2036], ["Ir", "2e", 0.4193, 0.25, 0.8257], ["S", "2e", 0.1149, 0.25, 0.6598], ["S", "2e", 0.4474, 0.25, 0.3202], ["S", "2e", 0.6986, 0.25, 0.0176]], "relaxed_in": "r²SCAN+rVV10", "before_relaxation": {"source": "a calculated one from the Alexandria database", "space_group": "P2_1/m", "cell": {"a": 6.485, "b": 3.688, "c": 9.145, "beta": 92.41}, "sites": [["Sn", "2e", 0.0807, 0.25, 0.1935], ["Ir", "2e", 0.4195, 0.25, 0.8331], ["S", "2e", 0.1142, 0.25, 0.6753], ["S", "2e", 0.4499, 0.25, 0.304], ["S", "2e", 0.6939, 0.25, 0.019]]}}, "notes_on_the_results": {"notes": ["Through its 6 S, Sn shares edges with 4 Sn and 5 Ir, and corners with 3 Ir. Through its 6 S, Ir shares edges with 5 Sn and 4 Ir, and corners with 3 Sn.", "The strongest bonds, judged by their lengths, form layers, and the shortest contact between those is S–S at 3.58 Å.", "The formation energy is relative to grey Sn, fcc Ir and orthorhombic S₈.", "No lower state came from starting with parallel or opposed spins.", "It has no gap, as the valence and conduction bands overlap, by at least 0.50 eV.", "With spin–orbit coupling it has no gap, as the valence and conduction bands overlap by at least 0.49 eV. Without it there is none, as they overlap by at least 0.50 eV. The two overlaps come from different k-points, so a change in them needn't all be the coupling's."]}, "run_times": {"relaxation_and_ground_state": ["The learned potential PET-MAD, first guess at the structure, which DFT may not use (10 atoms): 20 s on 4 vCPUs (AMD EPYC).", "r²SCAN+rVV10 single point, 4 runs (10 atoms): from 11 s (180 k-points, light settings) to 15 s (48 k-points, spin-polarised) on 4 vCPUs (AMD EPYC), summing to 52 s.", "r²SCAN+rVV10 single point, 8 runs (spin-polarised, light settings): from 6 s (10 atoms, 168 k-points) to 14 s (20 atoms, 90 k-points) on 16 vCPUs (AMD EPYC), summing to 77 s.", "r²SCAN+rVV10 relaxation, 2 runs (10 atoms): 14 s (432 k-points, 3 steps) and 16 s (168 k-points, 9 steps) on 16 vCPUs (AMD EPYC).", "r²SCAN+rVV10 single point with band energies, 3 runs (10 atoms, 216 k-points): from 9 s (bands at 37 k-points) to 17 s (bands at 1,007 k-points) on 16 vCPUs (AMD EPYC), summing to 36 s.", "r²SCAN+rVV10 single point with density of states (10 atoms, 96 k-points, 768-point k-mesh for the density of states): 9 s on 16 vCPUs (AMD EPYC).", "r²SCAN+rVV10+SOC single point with density of states (10 atoms, 96 k-points, 768-point k-mesh for the density of states): 33 s on 16 vCPUs (AMD EPYC).", "r²SCAN+rVV10+SOC single point with band energies (10 atoms, 96 k-points, bands at 12 k-points): 11 s on 16 vCPUs (AMD EPYC).", "Together these used 57 vCPU-minutes."]}}